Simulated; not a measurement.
{"fragment": "CCHC", "formula": "C3H", "face": "Ru(10-15)", "about": "Part of a network of reactions for the thermal atomic layer deposition of Ru on itself. The slab was cut from the crystal at rev-vdW-DF2's lattice (a = 2.711, c = 4.276 Å), and is 7.2 Å thick, with its lowest 50% of atoms held. It has narrow (0001) terraces, between steps of both close-packed sorts. In rev-vdW-DF2's tests of this slab with Cl, CO and an adatom, a finer k-mesh than the energies' moved an energy of adsorption by up to 0.01 eV (0.6%), a wider cell (where the site was the same) by 0.01 eV (0.6%), and more held layers by 0.13 eV (7.0%), where the percentages are of those energies' mean size.", "method": "Plane-wave PAW DFT. rev-vdW-DF2 made the structures and vibrations, from starts that learned potentials proposed, and r²SCAN+rVV10, optB88-vdW and RPBE are single points on those structures. optB88-vdW is close kin to rev-vdW-DF2, so their agreement shows little, and RPBE has no dispersion, so it binds large fragments too weakly. A star marks what is adsorbed. Each fragment is alone in its cell on a clean face, where a film that grows is crowded and rough. Energies are electronic, with no zero-point energy unless they say so. The slab is Ru80, with its lowest 40 atoms held, in a cell of 1.35 nm² by 22.5 Å, with a dipole correction. Its k-mesh is 2×2 shifted for structures and 3×3 for energies, which are extrapolated from a Gaussian smearing of 0.2 eV. Each energy had a search for lower electronic states. rev-vdW-DF2's also tested for a magnet, and the other methods have spin only where it found one. Free molecules and solids were relaxed in rev-vdW-DF2 too, in cells and meshes of their own, and each method has one cutoff for them and the slab. Atoms count as bonded within 1.22 times the sum of their covalent radii plus 0.1 Å, and hollows of different stacking aren't told apart. Wavenumbers are with the slab held still, so by the reduced mass the stretch of a bond to one of its atoms is too low, by up to about half where that atom is much the lighter.", "search": "The learned potential PET-MAD relaxed 112 starts, which were made by docking it at random sites. It then tried 64 changes to the lowest. Another learned potential relaxed 144 more starts. DFT relaxed 5 of the proposed structures.", "known_errors": ["Against 9 binding energies of H, O and small molecules on Ru, Rh and Ir, derived from measurements, the mean absolute error was 0.33 eV (29% of the mean size) in rev-vdW-DF2, 0.49 (43%) in r²SCAN+rVV10, 0.33 (29%) in optB88-vdW and 0.29 (25%) in RPBE. In rev-vdW-DF2, all of them were too strong. RPBE's error is mostly that of NH₃ and two alkanes, which it binds too weakly or not at all. In rev-vdW-DF2, 7 differences between them of over 0.2 eV (0.61 on average) were 25% off, and 100% had the right sign. So rev-vdW-DF2 missed our pass mark (0.2 eV and 25%, with differences under 50% off and 85% right in sign). Trends between faces are barely tested. No measured case had a halogen, a precursor or a large ligand, or was on Mo or a compound.", "A random 75 early fragments were searched again, about three times as hard and from another seed. In rev-vdW-DF2 that found a state over 0.1 eV lower (3% of a mean formation energy) in 6 of them, by at most 0.8 eV. The larger ones among them had had about 50 to 65 starts on PET-MAD, where later ones have 112."], "first_starts_that_became_something_else_on_PET-MAD": {"cyclo[CCCH]*": 6}, "formation_energy_eV": {"reaction": "3 CH4(g) → CCHC* + 5.5 H2(g)", "rev-vdW-DF2": 3.07, "r²SCAN+rVV10": 3.36, "optB88-vdW": 3.19, "RPBE": 4.17, "range": "1.10 eV, 32% of their mean size (0.29 eV without RPBE)", "signs": "agree"}, "in_rev-vdW-DF2": {"bonded": "C to 2 Ru; C to 1 Ru; C to 3 Ru", "bonds_to_the_slab_Å": {"C1–Ru(s)": [1.91, 2.01], "C2–Ru(s)": [2.49], "C4–Ru(s)": [1.96, 2.05, 2.06]}, "own_bonds_Å": {"C1–C2": 1.41, "C2–H3": 1.09, "C2–C4": 1.44}, "bader_charge_e": -0.91, "bader_charges_e": {"C1": -0.43, "C2": -0.07, "H3": 0.08, "C4": -0.49}, "work_function_eV": {"clean": 4.87, "with_it": 4.87}, "d_band_centre_of_the_bonded_atoms_when_clean_eV": -1.45, "largest_move_of_a_slab_atom_Å": 0.15, "wavenumbers_cm-1": "227 310 349 382 456 531 619 765 1108 1175 1248 3045", "poses_and_their_eV_above_it_on_the_structures_mesh": [["C to 2 Ru; C to 1 Ru; C to 3 Ru", 0.0], ["C to 3 Ru; C to 2 Ru; C to 4 Ru", 0.17], ["C to 4 Ru; C to 1 Ru; C to 3 Ru", 0.17], ["C to 3 Ru (×2); C to 1 Ru", 0.25], ["C to 3 Ru (×2); C to 1 Ru", 0.3]], "structure_Å": "C1 0.00 0.00 1.08; C2 -1.20 -0.74 1.06; H3 -1.53 -1.44 1.83; C4 -2.03 -0.33 -0.04; Ru(s) 0.67 1.36 -0.08; Ru(s) 0.93 -1.36 -0.06; Ru(s) -1.67 1.13 -1.43; Ru(s) -1.38 -1.67 -1.47; Ru(s) -3.88 -0.52 -0.65"}, "run_times": ["a search for a fragment's poses with the learned potential PET-MAD (84 atoms): 341 s on 16 vCPUs (Intel Xeon).", "relaxations with a learned potential, and not DFT (84 atoms): 25 s on one shared H100.", "rev-vdW-DF2 relaxation of a slab, 6 runs (80 to 84 atoms): 45 to 200 s each on 16 vCPUs (AMD EPYC, Intel Xeon).", "rev-vdW-DF2 single point on a slab, with a search for lower electronic states, 3 runs (80 to 84 atoms): 29 to 1,517 s each on 16 vCPUs (AMD EPYC, Intel Xeon).", "r²SCAN+rVV10 single point on a slab, with a search for lower electronic states, 2 runs (80 to 84 atoms): 156 to 236 s each on 16 vCPUs (AMD EPYC).", "optB88-vdW single point on a slab, with a search for lower electronic states, 2 runs (80 to 84 atoms): 54 to 69 s each on 16 vCPUs (AMD EPYC).", "RPBE single point on a slab, with a search for lower electronic states, 2 runs (80 to 84 atoms): 37 to 52 s each on 16 vCPUs (AMD EPYC).", "rev-vdW-DF2 force constants of an adsorbate by finite differences in the DFT code (84 atoms): 672 s on 16 vCPUs (Intel Xeon)."]}